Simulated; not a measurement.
{"fragment": "Zn(Me-amd)(C2H5)", "formula": "ZnC6H14N2", "abbreviations": {"Me-amd": "N,N'-dimethylacetamidinate, C4H9N2"}, "face": "Cu(111)", "about": "Part of a network of reactions for the thermal atomic layer deposition of Cu on itself. The slab was cut from the crystal at rev-vdW-DF2's lattice (a = 3.608 Å), and is 6.2 Å thick, with its lowest 50% of atoms held. In rev-vdW-DF2's tests of this slab with Cl, CO and an adatom, a finer k-mesh than the energies' moved an energy of adsorption by up to 0.02 eV (1.4%), a wider cell (where the site was the same) by 0.03 eV (2.2%), and more held layers by 0.04 eV (3.0%), where the percentages are of those energies' mean size.", "method": "Plane-wave PAW DFT. rev-vdW-DF2 made the structures and vibrations, from starts that learned potentials proposed, and r²SCAN+rVV10, optB88-vdW and RPBE are single points on those structures. optB88-vdW is close kin to rev-vdW-DF2, so their agreement shows little, and RPBE has no dispersion, so it binds large fragments too weakly. A star marks what is adsorbed. Each fragment is alone in its cell on a clean face, where a film that grows is crowded and rough. Energies are electronic, with no zero-point energy unless they say so. The slab is Cu64, with its lowest 32 atoms held, in a cell of 0.90 nm² by 25 Å, with a dipole correction. Its k-mesh is 2×2 shifted for structures and 4×4 shifted for energies, which are extrapolated from a Gaussian smearing of 0.2 eV. Each energy had a search for lower electronic states. rev-vdW-DF2's also tested for a magnet, and the other methods have spin only where it found one. Free molecules and solids were relaxed in rev-vdW-DF2 too, in cells and meshes of their own, and each method has one cutoff for them and the slab. Atoms count as bonded within 1.22 times the sum of their covalent radii plus 0.1 Å, and hollows of different stacking aren't told apart. Wavenumbers are with the slab held still, so by the reduced mass the stretch of a bond to one of its atoms is too low, by up to about half where that atom is much the lighter.", "search": "The learned potential PET-MAD relaxed 112 starts, which were made by docking it at random sites. It then tried 96 changes to the lowest. Another learned potential relaxed 144 more starts. DFT relaxed 4 of the proposed structures.", "known_errors": ["Against 9 binding energies of H, O and small molecules on Ru, Rh and Ir, derived from measurements, the mean absolute error was 0.33 eV (29% of the mean size) in rev-vdW-DF2, 0.49 (43%) in r²SCAN+rVV10, 0.33 (29%) in optB88-vdW and 0.29 (25%) in RPBE. In rev-vdW-DF2, all of them were too strong. RPBE's error is mostly that of NH₃ and two alkanes, which it binds too weakly or not at all. In rev-vdW-DF2, 7 differences between them of over 0.2 eV (0.61 on average) were 25% off, and 100% had the right sign. So rev-vdW-DF2 missed our pass mark (0.2 eV and 25%, with differences under 50% off and 85% right in sign). Trends between faces are barely tested. No measured case had a halogen, a precursor or a large ligand, or was on Mo or a compound.", "In all 26 whole reactions that were checked against tabulated enthalpies (of metal halides, carbonyls and RuO₄), all four methods put the way from the gaseous precursor to the film too far uphill, by a mean 1.6 to 1.9 eV a molecule (47% to 57% of the mean size). Their spread doesn't show this error, and how it's shared among the steps is unknown.", "A random 75 early fragments were searched again, about three times as hard and from another seed. In rev-vdW-DF2 that found a state over 0.1 eV lower (3% of a mean formation energy) in 6 of them, by at most 0.8 eV. The larger ones among them had had about 50 to 65 starts on PET-MAD, where later ones have 112."], "first_starts_that_became_something_else_on_PET-MAD": {"Zn(C2H5)* + Me-amd*": 37}, "run_times": ["a search for a fragment's poses with the learned potential PET-MAD (87 atoms): 1,752 s on 16 vCPUs (Intel Xeon).", "relaxations with a learned potential, and not DFT (87 atoms): 25 s on one shared H100.", "rev-vdW-DF2 relaxation of a slab, 5 runs (64 to 87 atoms): 33 to 448 s each on 16 vCPUs (AMD EPYC, Intel Xeon).", "rev-vdW-DF2 single point on a slab, with a search for lower electronic states, 2 runs (64 atoms): 22 to 346 s each on 16 vCPUs (AMD EPYC).", "r²SCAN+rVV10 single point on a slab, with a search for lower electronic states (64 atoms): 210 s on 16 vCPUs (AMD EPYC).", "optB88-vdW single point on a slab, with a search for lower electronic states (64 atoms): 73 s on 16 vCPUs (Intel Xeon).", "RPBE single point on a slab, with a search for lower electronic states (64 atoms): 50 s on 16 vCPUs (AMD EPYC)."]}